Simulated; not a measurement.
{"title": "A matched pair for the selective deposition of Mo: MoCl₅, with no inhibitor, on Mo(110) and on dried SiO₂", "precursor": "MoCl₅ [molybdenum pentachloride]", "co-reactant": "H₂ [hydrogen]", "series": ["Selective deposition: each precursor, with no inhibitor, on two surfaces. The first is bare Mo(110), and the second is dried amorphous SiO₂, with strained, exposed Si and 1.4 free OH per nm²", "Selective deposition: MoCl₅ [molybdenum pentachloride], with no inhibitor, on two surfaces. The first is bare Mo(110), and the second is each member in turn"], "method": "Plane-wave PAW DFT, on periodic slabs. Learned potentials quenched any glass and proposed the poses and paths, and r²SCAN+rVV10 refined the lowest, so it gives the structures, bond lengths and charges. The other functionals' energies are single points on those structures, with hybrids only where the slab has a gap. A lower pose or path may exist, and only a few sorts of first reaction were searched.", "known_errors": "Such calculations failed our test of whether they predict a measured selectivity. A kinetic rule, which we fixed beforehand, turned their energies into a call of growth on one surface, on the other, or with no selectivity. It was right for 22 of 50 published cases (44%), where always saying “no selectivity” is right for 25. Of the 25 selective cases it got 6 and had 3 backwards, and it called 9 of the other 25 selective. Where all the functionals agreed it was right for 19 of 38. On 24 further cases it got 11, as does that same guess. This tests the slabs, the energies and that rule together, and says nothing of any one energy's accuracy. The simpler comparisons of rates that are given here weren't tested themselves, and neither they nor the methods' agreement should be read as a forecast of whether or where a film grows. Each surface is one small, ideal patch, which is taken to stay as it is. A rate is that of the most reactive site that was found, however scarce, so a face with few such sites can seem as reactive as one with many. Steps, grain boundaries, dirt, later reactions, the precursor's decomposition in the gas and the growth of nuclei are left out, so a ratio of first steps' rates isn't a film's selectivity. This method's transition states missed our check against measurements: r²SCAN+rVV10 put 18 of 19, mostly of small molecules on silicon and metals, lower against the gas than experiments do, and was off by 0.38 eV on average (76% of their mean size, or 3.7 decades in a rate at 250 °C), and rev-vdW-DF2 by 0.30 eV (59%). A second check judged r²SCAN+rVV10's mean errors by pass marks that we fixed beforehand. Its measurements are mostly of small molecules, and its desorptions mostly of weakly bound ones, near 200 K. The 55 free-energy barriers to desorption from metals were 22% off, mostly too high, which passes, but is no better than guessing one value for all (rev-vdW-DF2 was 30% off, mostly too low, and misses). Without Au and Ag r²SCAN+rVV10's error is 32%, which would miss. The 31 on bare oxides and graphite were 18% off, which passes (rev-vdW-DF2 was 29% off, and misses). The 20 prefactors of desorption were 1.5 decades off, mostly too high, which only just passes, but is no better than guessing one value for all. The 16 free-energy barriers to a first reaction on metals were 26% off, mostly too low, which misses (rev-vdW-DF2 was 26% off, mostly too low, and misses). The 14 free-energy barriers to a layer's decomposition on metals were 51% off, mostly too high, which misses, and is no better than guessing one value for all (rev-vdW-DF2 was 50% off, and misses). The worst was four times too high, in a perfect layer that left its fragments no free site, and 3 more layers gave no value. The 10 chances that a precursor reacts at a collision were 4.2 decades off, too high in 8, which misses, and is no better than guessing one value for all (rev-vdW-DF2 was 4.0 decades off, too high in 8, and misses). About half of those references are our estimates from the dose that saturates a face, whereas the calculation is for its best site. The 12 chances that H₂ or CH₄ reacts at a collision with a metal were 1.6 decades off, too high in 12, which passes (rev-vdW-DF2 was 1.0 decades off, too high in 10, and passes). The 43 full layers' densities were 27% off, which misses. On metals the outcome was right for 42 of 43 molecules that react on heating, and 18 of 27 that leave whole, which misses. Another 5 of its slowest cases hadn't ended. No rate was checked for a precursor of Mo, Ru or Hf, on a native oxide, or for any precursor on a layer. The dried SiO₂ slab isn't in its lowest form. The values here count from the slab as it was prepared, unless they say otherwise. ", "definitions": "Energies are electronic ones, in eV, with no zero-point term. A binding energy, a top and a reaction energy count from the surface and the molecule apart, and are negative where they lie lower. A reaction's top is its highest saddle, or what stands in for one, and its products may lie higher still. Its barrier is that top above the whole molecule's bound state, as it's given. No barrier was searched between that state and the gas or a path's start, so the desorption barrier is taken as the binding's size. A reaction's values are those of the site where its path was followed, and its product may lie lower at another. A table of the fastest reaction's rates takes each method's own fastest at each temperature. A star marks what is bound to the surface, and ·H a molecule or ligand that has taken up a hydrogen.", "rates": {"about": "Rates are by transition-state theory, from each named method's energies on r²SCAN+rVV10's structures, with a value for each temperature. The spread is the range of the methods' logarithms. rev-vdW-DF2 and optB88-vdW are close kin, so their agreement shows little. Gases are ideal, with their translation, rigid rotation, symmetry number and spin. Calculated vibrations are r²SCAN+rVV10's harmonic ones, of the whole molecule and of the surface's light atoms that it engages. A small imaginary one counts as real, and any under 50 cm⁻¹ is raised to that. Every site is taken to cover 0.2 nm², to match the calculated one, to ignore its neighbours and to trap each molecule that strikes it while it's empty. Desorption follows from that by detailed balance. “At once” marks a constant over kT/h, about 10¹³ s⁻¹, where this theory fails and no spread is given. A reaction's rate is how fast an unreacted site is converted for good, if that were its only reaction. A product can fall back until its by-product leaves, or until a further step uses it up, which is assumed to take a second. Only the time that a site spends unreacted is counted, so a rate can exceed that step's. A reaction with no barrier, whose product lies below the bound molecule, is taken straight from the gas, with no wait as that molecule, so its rate is an upper limit. An H atom that splits off an arriving molecule on a metal is assumed not to return. The rate includes the wait for a molecule, so it can't exceed the collisions, and methods that all reach that limit may still differ on the barrier. Tunnelling, other conformers and a weakly bound molecule's free gliding are left out, so the spread isn't the whole error. These are single steps on an ideal face, and not rates of growth.", "celsius": [250, 400, 550], "pressures_Pa": {"precursor": 10, "co-reactant": 100}}, "surfaces": {"Mo(110)": {"is": "bare Mo(110)", "work_function_eV": {"r²SCAN+rVV10": 4.74}}, "dried SiO₂": {"is": "dried amorphous SiO₂, with strained, exposed Si and 1.4 free OH per nm²", "note": "This is one patch of 1.5 nm² of one glass, whose sites differ from each other and from other patches'. It has strained small rings, and hollows about 5 Å deep. Its two silanols are a vicinal pair, with no hydrogen bond. One top Si is strongly flattened, and may be unusually reactive.", "slab's_band_edges_from_the_vacuum_eV": {"r²SCAN+rVV10": {"highest_filled": -8.0, "lowest_empty": -2.2}, "HSE06-D3(BJ)": {"highest_filled": -8.93, "lowest_empty": -2.02}}}}, "precursor_on_the_clean_surfaces": {"Mo(110)": {"cell": "1.12 nm², 64 atoms before the gas, 3×3 k-points and 510 eV", "doubts": ["Some of these results are doubtful; see the notes after them."], "whole_molecule": {"held_by": "4 bonds between its Mo and the face's Mo and 8 bonds between its Cl and the face's Mo", "shortest_distances_Å": {"its Mo to the face's Mo": 2.58, "its Cl to the face's Mo": 2.41}, "its_most_stretched_bond": "Mo–Cl, by 16%", "bader_charge_of_the_bound_molecule_e": -1.8, "binding_energy_eV": {"r²SCAN+rVV10": -6.78, "rev-vdW-DF2": -6.31, "optB88-vdW": -6.23, "spread": "0.55 eV (8%)"}, "vibrations": "calculated", "desorption": {"log10_prefactor_per_second_at_400_C": 17.4, "log10_rate_constant_per_second": {"r²SCAN+rVV10": [-46.6, -32.3, -23.3], "rev-vdW-DF2": [-42.0, -28.8, -20.4], "optB88-vdW": [-41.3, -28.2, -19.9], "spread": [5.3, 4.1, 3.4]}}}, "fastest_reaction_by_r²SCAN+rVV10_at_400_C": {"equation": "MoCl₅ → MoCl₄* + Cl*", "doubts": ["Some of these results are doubtful; see the notes after them."], "sort": "scission of its Mo–Cl bond", "bader_charge_of_the_gas's_atoms_at_its_end_e": -2.19, "reaction_energy_eV": {"r²SCAN+rVV10": -7.56, "rev-vdW-DF2": -6.98, "optB88-vdW": -6.85, "spread": "0.71 eV (9%)"}, "vibrations": "calculated", "notes_on_the_results": {"doubts": ["No barrier was found on the path to its product, so its rate is an upper limit."]}}, "log10_rate_of_the_fastest_reaction_per_site_per_second": {"r²SCAN+rVV10": [4.1, 4.1, 4.0], "rev-vdW-DF2": [4.1, 4.1, 4.0], "optB88-vdW": [4.1, 4.1, 4.0], "spread": [0.0, 0.0, 0.0]}, "notes_on_the_results": {"doubts": ["The search for poses also met a reacted state (MoCl₅ → MoCl₃* + Cl* + Cl*) at about -7.7 eV in r²SCAN+rVV10, below the bound molecule and every product on the surface that is given. No path to it is given, so the molecule may be held more firmly than these values and rates suggest."]}}, "dried SiO₂": {"cell": "1.45 nm², 95 atoms before the gas, 1×1 k-points and 540 eV", "whole_molecule": {"held_by": "1 bond between its Cl and the face's Si and 1 bond between its Mo and the face's O", "shortest_distances_Å": {"its Cl to the face's Si": 2.3, "its Mo to the face's O": 2.22}, "its_most_stretched_bond": "Mo–Cl, by 14%", "bader_charge_of_the_bound_molecule_e": -0.01, "binding_energy_eV": {"rev-vdW-DF2": -0.77, "optB88-vdW": -1.01, "HSE06-D3(BJ)": -1.08}, "vibrations": "calculated", "desorption": {"log10_prefactor_per_second_at_400_C": 17.9, "log10_rate_constant_per_second": {"rev-vdW-DF2": ["at once", "at once"], "optB88-vdW": [9.5, 11.4, 12.6], "HSE06-D3(BJ)": [8.8, 10.9, 12.1]}}}, "fastest_reaction_by_r²SCAN+rVV10_at_400_C": {"equation": "MoCl₅ → MoCl₄* + Cl*, opening one of the face's Si–O bonds", "doubts": ["Some of these results are doubtful; see the notes after them."], "sort": "scission of its Mo–Cl bond", "bader_charge_of_the_gas's_atoms_at_its_end_e": -0.38, "reaction_energy_eV": {"r²SCAN+rVV10": -3.15, "rev-vdW-DF2": -2.7, "optB88-vdW": -3.0, "HSE06-D3(BJ)": -3.44, "spread": "0.74 eV (23%)"}, "vibrations": "calculated", "notes_on_the_results": {"doubts": ["No barrier was found on the path to its product, so its rate is an upper limit."]}}, "log10_rate_of_the_fastest_reaction_per_site_per_second": {"r²SCAN+rVV10": [4.1, 4.1, 4.0], "rev-vdW-DF2": [4.1, 4.1, 2.4], "optB88-vdW": [4.1, 4.1, 3.8], "HSE06-D3(BJ)": [4.1, 4.1, 4.0], "spread": [0.0, 0.0, 1.6]}}}, "co_reactant_on_the_clean_surface": {"Mo(110)": {"cell": "1.12 nm², 64 atoms before the gas, 3×3 k-points and 510 eV", "whole_molecule": {"held_by": "2 bonds between its H and the face's Mo", "shortest_distances_Å": {"its H to the face's Mo": 1.88}, "its_most_stretched_bond": "H–H, by 17%", "bader_charge_of_the_bound_molecule_e": -0.17, "binding_energy_eV": {"r²SCAN+rVV10": -0.5, "rev-vdW-DF2": -0.4, "optB88-vdW": -0.35, "spread": "0.15 eV (30%)"}, "vibrations": "calculated", "desorption": {"log10_prefactor_per_second_at_400_C": 14.4, "log10_rate_constant_per_second": {"r²SCAN+rVV10": [10.2, 11.2, 11.7], "rev-vdW-DF2": [11.1, 11.9, 12.3], "optB88-vdW": [11.6, 12.3, 12.6], "spread": [1.4, 1.1, 0.9]}}}, "fastest_reaction_by_r²SCAN+rVV10_at_400_C": {"equation": "H₂ → H* + H*", "doubts": ["Some of these results are doubtful; see the notes after them."], "sort": "scission of its H–H bond", "lengths_at_its_top_Å": {"H–H, parting": 1.06}, "bader_charge_of_the_gas's_atoms_at_its_end_e": -0.98, "barrier_eV": {"r²SCAN+rVV10": 0.05, "rev-vdW-DF2": 0.07, "optB88-vdW": 0.08, "spread": "0.03 eV"}, "top_eV": {"r²SCAN+rVV10": -0.45, "rev-vdW-DF2": -0.34, "optB88-vdW": -0.27, "spread": "0.18 eV (40%)"}, "reaction_energy_eV": {"r²SCAN+rVV10": -1.62, "rev-vdW-DF2": -1.41, "optB88-vdW": -1.33, "spread": "0.29 eV (18%)"}, "vibrations": "calculated", "log10_prefactor_per_second_at_400_C": 13.0, "notes_on_the_results": {"doubts": ["By r²SCAN+rVV10 at 400 °C its H could return within a second, so its rate holds only if that H is carried off."]}}, "log10_rate_of_the_fastest_reaction_per_site_per_second": {"r²SCAN+rVV10": [6.2, 6.2, 6.1], "rev-vdW-DF2": [6.2, 6.1, 6.0], "optB88-vdW": [6.2, 6.0, 5.9], "spread": [0.0, 0.2, 0.2]}}}, "co_reactant_on_what_the_precursor_leaves_at_250_C": {"dried SiO₂": {"the_fragment": "It's the product of MoCl₅ → MoCl₄* + Cl*, opening one of the face's Si–O bonds. The fragment is taken as given. By r²SCAN+rVV10 at 250 °C and 10 Pa it forms at 10^4.1 s⁻¹ for each site. An atom that is called the face's may be the fragment's.", "cell": "1.45 nm², 101 atoms before the gas, 1×1 k-points and 540 eV", "doubts": ["Some of these results are doubtful; see the notes after them."], "whole_molecule": {"held_by": "no bond or hydrogen bond, going by distances", "shortest_distances_Å": {"its H to the face's Cl": 3.36}, "bader_charge_of_the_bound_molecule_e": 0.0, "binding_energy_eV": {"r²SCAN+rVV10": -0.03, "rev-vdW-DF2": -0.03, "optB88-vdW": -0.04, "HSE06-D3(BJ)": -0.04, "spread": "0.01 eV"}, "vibrations": "calculated", "desorption": {"log10_prefactor_per_second_at_400_C": 11.2, "log10_rate_constant_per_second": {"r²SCAN+rVV10": [12.0, 11.8, 11.7], "rev-vdW-DF2": [11.9, 11.8, 11.7], "optB88-vdW": [11.9, 11.8, 11.6], "HSE06-D3(BJ)": [11.8, 11.7, 11.6], "spread": [0.2, 0.1, 0.1]}}}, "fastest_reaction_by_r²SCAN+rVV10_at_400_C": {"equation": "MoCl₄* + H₂ → MoHCl₃* + HCl", "sort": "transfer of its hydrogen to the fragment's Cl", "lengths_at_its_top_Å": {"H–H, parting": 0.96, "H–Cl, forming": 1.57, "Mo–H, forming": 1.83}, "barrier_eV": {"r²SCAN+rVV10": 0.93, "rev-vdW-DF2": 0.99, "optB88-vdW": 1.04, "HSE06-D3(BJ)": 1.0, "spread": "0.11 eV (12%)"}, "top_eV": {"r²SCAN+rVV10": 0.91, "rev-vdW-DF2": 0.96, "optB88-vdW": 1.01, "HSE06-D3(BJ)": 0.95, "spread": "0.10 eV (11%)"}, "reaction_energy_with_the_by_product_in_the_gas_eV": {"r²SCAN+rVV10": 0.88, "rev-vdW-DF2": 0.86, "optB88-vdW": 0.94, "HSE06-D3(BJ)": 0.65, "spread": "0.29 eV (33%)"}, "desorption_barrier_of_the_by_product_eV": {"r²SCAN+rVV10": 0.16, "rev-vdW-DF2": 0.1, "optB88-vdW": 0.16, "HSE06-D3(BJ)": 0.15, "spread": "0.06 eV (38%)"}, "vibrations": "calculated", "log10_prefactor_per_second_at_400_C": 8.6}, "log10_rate_of_the_fastest_reaction_per_site_per_second": {"r²SCAN+rVV10": [-5.7, -3.7, -2.4], "rev-vdW-DF2": [-6.2, -4.1, -2.7], "optB88-vdW": [-6.7, -4.5, -3.0], "HSE06-D3(BJ)": [-6.2, -4.1, -2.7], "spread": [1.0, 0.8, 0.6]}, "notes_on_the_results": {"doubts": ["D3's coefficients for Mo switch near these structures, by a step of about 0.08 eV for each such atom, so HSE06-D3(BJ)'s values are less sure."]}}}, "comparison": {"about": "These are calculated steps on ideal slabs, and no forecast of whether or where a film grows, even where the methods agree. A rule that we built on such steps called 22 of 50 published cases of selective deposition rightly (44%), where always saying “no selectivity” gets 25. What follows comes from the same states as the rates above. The precursor's uptake is how often an empty site gains it for at least a second. Where the bound molecule stays that long, every collision is assumed to count, less any that a calculated saddle before that state turns back. Otherwise it's the collisions times the chance of its likeliest reaction that leaves its central atom there. It has a range where a product can fall back or carry that atom off, or where the whole molecule, if it ignored its neighbours, would fill most sites but leaves within a second, as the further step that uses that state up takes a second or no time. Where r²SCAN+rVV10 has a by-product leave within that second, its calculated exit is the further step, and gives no range.", "log10_of_the_precursor's_uptake_on_Mo(110)_over_that_on_dried SiO₂": {"r²SCAN+rVV10": [0.0, 0.0, 0.0], "rev-vdW-DF2": [0.0, 0.0, "0.0 to 1.6"], "optB88-vdW": [0.0, 0.0, 0.2], "spread": [0.0, 0.0, 1.6]}, "at_400_C": "By r²SCAN+rVV10, on Mo(110) the precursor binds by 6.8 eV and stays, and is assumed to be taken up at every collision, which is an upper limit, as any barrier on its way in is left out. On dried SiO₂ the precursor is taken up by reacting (MoCl₅ → MoCl₄* + Cl*, opening one of the face's Si–O bonds), at about 10^4 s⁻¹. On dried SiO₂ DFT didn't search for a barrier on the way to that path's start, so the rate may be too high. Its calculated uptake is within tenfold on the two by all 3 methods. It's over 1 s⁻¹ on both by all 3 methods."}, "run_times": {"about": "Measured hours of all the calculations that this pair draws on, most of which other records share. A card is a GPU.", "programs": ["dft", "dft", "PET-MAD-S 1.6.0", "simple-dftd3 1.7"], "r²SCAN+rVV10": {"core_hours": 334.67}, "rev-vdW-DF2": {"core_hours": 14.27}, "optB88-vdW": {"core_hours": 13.74}, "HSE06-D3(BJ)": {"core_hours": 14.13}, "searches, and other runs": {"core_hours": 81.17, "card_hours": 0.07}}}